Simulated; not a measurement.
{"property": "core-level binding energies and their shifts (XPS)", "surface": "Si(100)-(2×1), with one NH₂ and one H on each dimer, and every NH₂ on the same side of the row", "species": "GaEt3 (triethylgallium), adsorbed whole. Its Ga is bonded to 1 N of the surface.", "structure_from": "r²SCAN+rVV10 in our DFT code relaxed it, after a search with a learned potential. It's the lowest structure found in which the adsorbate stays whole, and its reactions, which may lead lower, weren't searched for. In that functional it lies at -1.11 eV from the clean slab and the free adsorbate.", "series": ["Core levels after adsorption of GaEt3 on Si(100), changing how the surface is ended"], "slab": "The slab was cut from the bulk crystal, with 7 atomic layers and an H-capped back. The lowest 2 layers and their H are held. The top's arrangement is the lowest in DFT of several that annealing with the learned potential PET-MAD-S proposed. Here its cell has 56 Si, 43 H, 4 N, Ga and 6 C in all, on 1.18 nm², which makes 0.85 of the added species per nm².", "definition": "A binding energy is the energy that takes one electron out of that atom's core shell, with the other electrons relaxed and the nuclei held, as in the main line of an X-ray photoelectron spectrum (XPS). It counts from the clean face's vacuum level, with the substrate's own lines held where they are on the clean face, as spectra are aligned in practice. A measured spectrum counts from the sample's Fermi level, and so lies several eV lower, so it's the distances between the lines here, the substrate's included, that compare with one. A shift is this line less the other, so that a positive one is a higher binding energy. Its initial-state part is the change in the depth of the shell's Kohn–Sham level without a hole, and its final-state part is the rest, which is negative where the hole is better screened. Satellites, multiplets and vibrations are left out.", "method": "Plane-wave PAW DFT in VASP 6.6.1, in r²SCAN, HSE06 and PBEsol, all on that one structure, with a cutoff of 450 eV, real-space projectors, Gaussian smearing of 0.05 eV, a shifted 2×2 mesh, and the Coulomb kernel cut off across the vacuum. The PAW files are Si_GW, H, N_GW, Ga_d and C. Each energy is the difference of two self-consistent total energies, with and without the hole (ΔSCF). The hole is spherical and has no spin, and the rest of the core is frozen. The runs have no spin. The electron leaves the slab. Our own classical correction turns the thin slab, with a hole in every cell, into a thick solid with one hole. It treats the hole as a charge in a layered dielectric (after Komsa and Pasquarello, Phys. Rev. Lett. 110, 095505, 2013), whose permittivity is the slab's own answer to a field in r²SCAN. With a hole the bands' fillings are held, with few or no empty bands, so VASP's warnings of too few bands and of their order are expected. The energy is minimised until a step gains under 3 meV, or for at most 16 steps (twice, if those still gain over 30), in PBEsol from the ground state's orbitals, and then in each other functional from the last one's. That aims at the state which grows out of the ground state, though where the hole pulls an empty level down, electrons can drift into it. HSE06 took one point of that mesh, plus r²SCAN's change from there to the whole mesh. Charges are Bader's, from critic2, and count the hole's own. They're only a rough guide to a shift, since a hole makes its atom's basin swell, and the border between two atoms of one element moves easily. So a species' gain of Bader electrons overstates what the hole draws from the slab, most of all where its atom is bonded to the surface. A bond here is a distance within about 0.4 Å of the sum of two covalent radii.", "scale": "The calculation gives only differences, so each functional is made to match one measured line of each element, which no shift depends on: Ga 2p3/2 at 1116.4 eV from the Fermi level in gallium (as given by the X-Ray Data Booklet), with HSE06 made to match r²SCAN on GaMe3 gas instead; C 1s at 290.84 eV in CH4 gas (as given by Wang and Chong, 2025); N 1s at 405.52 eV in NH3 gas (as given by Jana and Herbert, 2023); Si 2p3/2 at 107.1 eV in SiH4 gas (our estimate from the 107.3 eV that Ozaki et al., 2016 give for Si 2p, which we take for the doublet's centre). ", "known_errors": "Our lab check was on bare and ended faces of Si, Ge, diamond and SiC, small organic molecules on Si and Ge, and bare III–V faces. r²SCAN missed 31 measured shifts between two lines of one element in one sample by 0.12 eV on average, or 25% of their mean size (HSE06 by 0.12 eV and PBEsol by 0.14 eV), and by 0.6 at most, and had the right sign in 24 of the 25 of 0.2 eV or more. It missed 6 distances between lines of unlike elements by 0.17 eV on average, or 0.06% (HSE06 by 0.16 eV and PBEsol by 0.24 eV), and by 0.3 at most. In a change of those from one species or surface to another it missed by 0.23 eV, or 25% of the changes' mean size. That met our own marks. It had no case like this one, with such a species on this sort of substrate, so these values' errors may be larger. The scale of Ga is set in a metallic crystal, and carries over to other materials less well. On such scales r²SCAN's binding energies of gases were off from measurements by -0.1 to +0.1 eV for Sn, -1.2 to -0.3 eV for Ti, -1.1 to -0.3 eV for Cr, +0.3 to +0.4 eV for Fe and +0.2 to +0.9 eV for Co (at most 0.3%), and no other element was tested. A distance between such a line and another element's has that error too, and shifts between like compounds should be surer. On the molecules by which we chose the PAW files, r²SCAN's shifts differed on average from those of all-electron PySCF, whose whole core relaxes, by 0.04 eV for Ga (2%; 4 molecules; 0.29 eV in the final-state part alone), 0.05 eV for C (1%; 10 molecules; 0.03 eV in the final-state part alone), 0.04 eV for N (1%; 8 molecules; 0.02 eV in the final-state part alone) and 0.18 eV for Si (7%; 6 molecules; 0.11 eV in the final-state part alone). In tests on a few insulators and semiconductors, a line moved by 0.03 eV on average and 0.16 at most with the holes twice as far apart, at the same coverage (21 holes, in PBEsol); by 0.03 eV on average and 0.10 at most with a thicker slab (9 holes, in PBEsol); by 0.01 eV on average and 0.08 at most with a finer k-mesh (15 holes, in PBEsol); by 0.03 eV on average and 0.13 at most with a cutoff of 600 eV and exact projectors (9 holes, in r²SCAN). No shift of a surface species from a free molecule was checked against measurements, and such a one also has the error of the face's vacuum level. The lines are for this coverage, and include the field of the species in the other cells. In three PBEsol tests outside metals, a quarter of the coverage moved a line by 0.14 to 0.37 eV, or 14 to 27% of the species' change to the vacuum level. A line also depends on its structure: bonds 0.02 Å shorter moved one molecule's Hf 4f by 0.22 eV.", "substrate": {"about": "Its own lines are of a hole on one atom near the clean slab's middle, which is only 6 Å under its outermost atoms, moved by their initial-state shifts to the mean of that element's atoms there.", "binding_energy_eV": {"Si 2p3/2": {"r²SCAN": 103.25, "HSE06": 103.36, "PBEsol": 103.39}}, "standard_deviation_of_those_atoms'_levels_in_r²SCAN_eV": {"Si": 0.16}, "electronic_permittivity_in_the_slab's_middle_in_r²SCAN": 11.3, "change_of_the_vacuum_level_from_the_clean_face's_in_r²SCAN_eV": 0.68}, "lines": [{"line": "Ga 2p3/2", "atom": "Ga1", "which_is": "Ga in GaEt3, bonded to 3 C, and to N of the surface", "atoms_like_it_with_itself": 1, "bond_lengths_ang": {"C": [1.99, 2.0, 2.0], "surface N": [2.17]}, "height_over_the_clean_face's_outermost_heavy_atom_ang": 1.8, "binding_energy_eV": {"r²SCAN": 1120.0, "HSE06": 1120.0, "PBEsol": 1119.87}, "shifts": [{"from": "free GaEt3's Ga bonded to 3 C", "eV": {"r²SCAN": -2.77, "HSE06": -2.77, "PBEsol": -2.79}, "initial-state_part_in_r²SCAN_eV": -1.35, "final-state_part_in_r²SCAN_eV": -1.42}], "in_r²SCAN": {"bader_charge_without_and_with_the_hole_e": [1.27, 1.52], "species'_gain_of_bader_electrons_with_the_hole": 0.16, "correction_for_the_hole's_images_already_included_eV": 3.19}}, {"line": "C 1s", "atom": "C2", "which_is": "C in GaEt3, bonded to 2 H, C and Ga", "atoms_like_it_with_itself": 3, "bond_lengths_ang": {"H": [1.1, 1.1], "C": [1.53], "Ga": [2.0]}, "height_over_the_clean_face's_outermost_heavy_atom_ang": 1.7, "binding_energy_eV": {"r²SCAN": 287.43, "HSE06": 287.46, "PBEsol": 287.53}, "shifts": [{"from": "free GaEt3's C bonded to 2 H, C and Ga", "eV": {"r²SCAN": -2.06, "HSE06": -2.05, "PBEsol": -2.08}, "initial-state_part_in_r²SCAN_eV": -0.8, "final-state_part_in_r²SCAN_eV": -1.26}], "in_r²SCAN": {"bader_charge_without_and_with_the_hole_e": [-0.31, -1.15], "species'_gain_of_bader_electrons_with_the_hole": 0.09, "range_of_the_like_atoms'_initial-state_shifts_from_this_one_eV": [-0.21, 0.02], "correction_for_the_hole's_images_already_included_eV": 3.19}}, {"line": "C 1s", "atom": "C3", "which_is": "C in GaEt3, bonded to 3 H and C", "atoms_like_it_with_itself": 3, "bond_lengths_ang": {"H": [1.09, 1.1, 1.1], "C": [1.53]}, "height_over_the_clean_face's_outermost_heavy_atom_ang": 2.3, "binding_energy_eV": {"r²SCAN": 288.48, "HSE06": 288.49, "PBEsol": 288.47}, "shifts": [{"from": "free GaEt3's C bonded to 3 H and C", "eV": {"r²SCAN": -1.85, "HSE06": -1.84, "PBEsol": -1.87}, "initial-state_part_in_r²SCAN_eV": -0.65, "final-state_part_in_r²SCAN_eV": -1.2}], "in_r²SCAN": {"bader_charge_without_and_with_the_hole_e": [0.04, -1.08], "species'_gain_of_bader_electrons_with_the_hole": 0.07, "range_of_the_like_atoms'_initial-state_shifts_from_this_one_eV": [-0.05, 0.08], "correction_for_the_hole's_images_already_included_eV": 3.3}}, {"line": "N 1s", "atom": "N4", "which_is": "surface N bonded to 2 H and Si, and to Ga of the species", "atoms_like_it_with_itself": 1, "bond_lengths_ang": {"H": [1.02, 1.03], "Si": [1.8], "species Ga": [2.17]}, "hydrogen_bonds": ["donated to N, 2.30 Å from the H"], "height_over_the_clean_face's_outermost_heavy_atom_ang": -0.1, "binding_energy_eV": {"r²SCAN": 402.93, "HSE06": 402.97, "PBEsol": 402.89}, "in_r²SCAN": {"bader_charge_without_and_with_the_hole_e": [-1.6, -1.43], "correction_for_the_hole's_images_already_included_eV": 2.85}}], "agreement_of_the_functionals": {"shifts_whose_sign_they_agree_on": 3, "shifts_whose_sign_they_disagree_on": 0, "their_mean_span": "0.03 eV, or 1% of the shifts' mean size"}, "clean_face's_top_atoms'_binding_energies_in_r²SCAN_eV": ["N bonded to 2 H and Si, 0.0 Å deep: 402.50"], "structure": {"about": "In Å, with z along the outward normal. The atoms with lines are numbered, and the rest of the species and the slab's nearest atoms follow.", "cell_ang": [[10.872, 0.0, 0.0], [0.0, 10.872, 0.0], [0.0, 0.0, 25.0]], "atoms": ["Ga1 0.00 0.00 0.00", "C2 -0.54 1.93 -0.05", "C3 -1.93 2.15 0.55", "N4 -1.02 -0.58 -1.82", "H -2.27 3.19 0.45", "H -2.69 1.53 0.06", "H -1.95 1.89 1.61", "H 0.19 2.56 0.47", "H -0.53 2.27 -1.10", "C -0.67 -2.67 1.04", "C -1.03 -1.19 1.21", "H 0.37 -2.86 1.32", "H -1.29 -3.33 1.65", "H -0.78 -3.00 0.00", "H -2.11 -1.04 1.02", "H -0.88 -0.89 2.25", "C 2.86 0.04 0.76", "C 1.90 -0.54 -0.28", "H 2.86 1.14 0.77", "H 2.57 -0.27 1.77", "H 3.89 -0.28 0.61", "H 1.94 -1.63 -0.23", "H 2.25 -0.29 -1.29", "H -1.67 0.20 -1.90", "H -1.60 -1.39 -1.55", "Si -0.32 -0.93 -3.45", "H 1.92 1.84 -1.07", "H 1.75 -3.06 -2.03", "H 4.60 -0.25 -2.04", "H -3.64 2.43 -2.04", "H 1.76 3.35 -1.69", "H -3.28 -3.72 -1.06", "N 2.28 2.48 -1.77", "Si 4.16 0.12 -3.42", "Si 2.49 1.87 -3.38", "N -3.21 -3.01 -1.78", "H -0.91 5.19 -2.03", "Si 1.40 -2.63 -3.42", "Si -2.07 -1.85 -4.73", "H -3.96 -2.35 -1.65", "Si 0.65 0.91 -4.57"]}, "run_times": ["the ground state of a slab in VASP, in PBEsol and then r²SCAN, with its answer to a field (110 atoms): 599 s on 16 vCPUs (Intel Xeon).", "the ground state of a slab in VASP, in PBEsol and then r²SCAN and then HSE06 (110 atoms): 670 s on 16 vCPUs (Intel Xeon).", "a core hole of a slab in VASP, in PBEsol and then r²SCAN, 4 runs (110 atoms): 237 to 381 s each on 16 vCPUs (AMD EPYC, Intel Xeon).", "a core hole of a slab in VASP, in PBEsol and then r²SCAN and then HSE06, 4 runs (110 atoms): 463 to 574 s each on 16 vCPUs (AMD EPYC, Intel Xeon)."]}